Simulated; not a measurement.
{"formula": "TlSc2I6", "space_group": "C2/m", "property": "electric field gradients and quadrupole couplings", "method": {"name": "r²SCAN+rVV10", "program": "dft", "known_error": "In our tests on 74 crystals, none a known magnet or with a U, 83 quadrupole couplings lay typically 10% from the measured ones, but small ones can be far off, and in four salts with nearly degenerate d orbitals Fe's Mössbauer splittings were mostly 1.6 to 3 times too large."}, "notes": ["The gradients are for atoms at rest. Vzz is the tensor's principal value of largest size. A coupling is the size of eQVzz/h, for the isotope's tabulated quadrupole moment Q (Stone, IAEA, INDC(NDS)-0833, 2021). A site's number counts its element's sites in the structure's order.", "Spin–orbit coupling is left out, which can move the gradients at and beside Tl and I. In our tests it moved some heavy elements' by next to nothing, and Bi's in Bi₂Se₃ by over half.", "We haven't compared a gradient at Tl with measurement, so the known error doesn't cover it.", "The gradients are those of the magnetic state, whose order, uneven filling of the orbitals or slight distortion can give a site a gradient or an asymmetry that the structure's symmetry forbids. Where it makes a site's atoms differ, the largest is given. An NQR line leaves out the hyperfine field of that order, which would split it.", "The remaining notes are on the crystal's structure and ground state.", "Without a U, the gap in r²SCAN+rVV10 of a compound with moments on an open d shell can be several times too narrow.", "r²SCAN+rVV10 can choose the wrong magnetic order, or give one to a crystal that really has none."], "caution": "The crystal's structure or ground state is in some doubt; see the notes after the results.", "structure": {"cell": {"a": 7.451, "b": 12.602, "c": 7.697, "beta": 91.35}, "sites": [["Tl", "2a", 0, 0, 0], ["Sc", "4h", 0, 0.3481, 0.5], ["I", "4i", 0.3691, 0, 0.7437], ["I", "8j", 0.1746, 0.1791, 0.2875]], "relaxed_in": "r²SCAN+rVV10", "starting_structure": "a calculated one from the Alexandria database"}, "values": {"sites": {"Tl": {"Vzz_1e21_V_per_m2": -4.38, "asymmetry": 0.27}, "Sc": {"Vzz_1e21_V_per_m2": 2.18, "asymmetry": 0.43, "isotope": "45Sc", "quadrupole_coupling_size_MHz": 11.6, "highest_NQR_line_MHz": 2.43}, "I1": {"Vzz_1e21_V_per_m2": -16.4, "asymmetry": 0.75, "Vzz_axis": "at 84° to its shortest bond (to Sc)", "isotope": "127I", "quadrupole_coupling_size_MHz": 272, "highest_NQR_line_MHz": 75.1}, "I2": {"Vzz_1e21_V_per_m2": -20.8, "asymmetry": 0.06, "Vzz_axis": "at 87° to its shortest bond (to Sc)", "isotope": "127I", "quadrupole_coupling_size_MHz": 346, "highest_NQR_line_MHz": 104}}}, "ground_state": {"method": "r²SCAN+rVV10", "program": "dft", "energy_above_hull_meV_per_atom": 70, "magnetic_order": "antiferromagnetic", "kind_of_order_is_decided_in_this_method": false}, "notes_on_the_results": {"notes": ["By Löwdin's projections, I1's p orbital along the axis of Vzz holds 1.86 electrons, and the two across it 1.73 each on average; I2's p orbital along the axis of Vzz holds 1.90 electrons, and the two across it 1.74 each on average. These counts move charge from anions to cations, so they compare only between sites with like neighbours, and to about 0.03 electron. In our tests an imbalance of under 0.2 electron followed the gradient poorly.", "The remaining notes are on the crystal's structure and ground state.", "The crystal's relaxation began in space group P-31m with 9 atoms in the primitive cell, and didn't keep that symmetry.", "The magnetic order is undecided, since the lowest states are too close to rank with confidence.", "The ground state's band edges weren't searched for again with spin–orbit coupling, so its gap with that may be too wide."]}, "run_times": {"this_property": ["r²SCAN+rVV10 single point with electric field gradients (18 atoms, 72 k-points, spin-polarised): 58 s on 16 vCPUs (Intel Xeon).", "r²SCAN+rVV10 single point (18 atoms, 72 k-points, spin-polarised): 1.8 min on 16 vCPUs (Intel Xeon).", "Together these used 44 vCPU-minutes."]}}